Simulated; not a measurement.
{"formula": "SiC", "space_group": "P6_3mc", "property": "point defect", "of": {"defect": "W on Si's site", "site": ["Si", "2a", 0, 0, 0]}, "method": {"name": "HSE06 supercell at one k-point, with the atoms relaxed from where r²SCAN left them after a search in PBEsol, and corrected for its size, with r²SCAN's changes of energy in a larger supercell of 184 atoms", "program": "VASP 6.6.1, with our DFT code for the band gap and the permittivities, and pydefect 0.10.1 for the correction", "known_error": "Twelve levels of V to Ni in five semiconductors, none an oxide or halide, lay 0.2 eV too near the valence band on average and up to 0.75; those tests had no larger supercell, no relaxation in the hybrid and no 4d or 5d guest. This method failed a later check on impurities of many sorts, though it would have passed without the cases in Ge. It missed 11 of 52 measured levels, and we allowed at most a fifth. With each missed one put at a band edge, it was off by 17% of the gap on average, and a guess of mid-gap by 24%. That leaves out 54 more, which it hadn't settled or hadn't been run for. Of the 33 in hosts other than Ge it missed 2, and was off by 9%, against that guess's 24%."}, "notes": ["Where W has a partly filled d or f shell, its levels are less sure, since its starting structures and spins come from semilocal functionals, and a hybrid too can misplace such a shell.", "Each charge's spin was chosen at a k-point that splits degenerate levels, and in PBEsol unless another came close there, so a higher one may be the true one. Only the nearest neighbours are listed, so longer bonds may be left out. An element's sites are numbered in the order in which the structure lists them.", "Spin–orbit coupling is left out, though it is strong in the 5d shell of W, so any level or spin that involves that shell is less sure.", "The remaining notes are on the crystal's structure and ground state.", "A crystal with this formula and space group has been made, but this one began from another, predicted structure, and needn't have the same arrangement of atoms.", "The gap in r²SCAN is typically 20 to 30% too narrow, by our tests."], "caution": "Some of these results are doubtful; see the notes after them.", "structure": {"cell": {"a": 3.078, "c": 10.076}, "sites": [["Si", "2a", 0, 0, 0], ["Si", "2b", "1/3", "2/3", 0.2501], ["C", "2a", 0, 0, 0.1874], ["C", "2b", "1/3", "2/3", 0.4381]], "relaxed_in": "r²SCAN", "starting_structure": "a calculated one from the Alexandria database"}, "values": {"host_band_gap_eV": 3.14, "stable_charges": [2, 1, 0, -1], "transition_levels": [{"charges": "+2/+1", "above_valence_band_eV": 1.01, "below_conduction_band_eV": 2.13}, {"charges": "+1/0", "above_valence_band_eV": 1.66, "below_conduction_band_eV": 1.48}, {"charges": "0/-1", "above_valence_band_eV": 3.13, "below_conduction_band_eV": 0.01}], "capture_of_a_carrier": {"charge_before": 0, "captures": "hole", "zero_phonon_line_eV": 1.66, "relaxation_energy_eV": 0.35, "mean_phonon_energy_meV": 91, "huang_rhys_factor": 3.8, "classical_barrier_to_nonradiative_capture_eV": 1.24, "emission_peak_if_radiative_eV": 1.31, "emission_width_at_300_K_eV": 0.43}}, "measured": ["Measured on SiC (4H, P63mc): defect level below the conduction band 1.45 eV (for W, deep donor (+/0), approximate optical photoionization threshold, photo-induced absorption threshold)."], "ground_state": {"method": "r²SCAN", "program": "our DFT code", "energy_above_hull_meV_per_atom": 0, "magnetic_order": "none"}, "notes_on_the_results": {"notes": ["Charges from +2 to −4 were calculated, in a supercell of 96 atoms whose images lie 10.1 Å apart. There, at one mean-value k-point, away from Γ, VASP relaxed 62 defect structures with PBEsol, and then, with r²SCAN, the best at each charge that the defect held. A relaxation stops, often at its first step in the second functional, once it is predicted to gain under 4 meV more in the first or 8 meV in the second, and that gain is counted. One that runs out of steps may have up to 50 meV left. The size correction (after Kumagai and Oba) uses a static permittivity of 9.8 to 10.4 by axis. Each of two sites of Si had its own search through the charges. The numbers here are for the site Si1, on which the defect costs least in r²SCAN, to within 0.05 eV, at a charge of 0.", "VASP then relaxed the perfect cell and seven of the defect's structures in HSE06, on the same lattice. The perfect cell's atoms hardly moved. The valence-band top is the perfect cell's highest level, moved by r²SCAN's step from its k-point to the true top, and the gap of 3.1 eV is HSE06's by our DFT code.", "With r²SCAN, VASP also relaxed the states that are stable or nearly so in a larger supercell, of 184 atoms whose images lie 13.0 Å apart, and corrected them likewise. That changed their energies by −0.07 eV at +2, −0.05 eV at +1, −0.06 eV at 0 and −0.02 eV at −1. HSE06 wasn't run in that cell, and its energies at those charges are given the same changes.", "As the Fermi level rises through the gap, the defect's charge goes from +2 to +1, then 0, then −1. (+2/+1) lies 1.01 eV above the valence-band top and 2.13 eV below the conduction-band bottom. (+1/0) lies 1.66 eV above the valence-band top and 1.48 eV below the conduction-band bottom. (0/−1) lies 3.13 eV above the valence-band top and 0.01 eV below the conduction-band bottom.", "Counting from the valence-band top, the study from r²SCAN's energies, in the same gap, has (+2/+1) at 1.21 eV; (+1/0) at 1.80 eV.", "At a charge of +2, it has 4 C at 1.95 Å, where Si had 4 C at 1.88 Å. At a charge of +1, with one unpaired electron and 84% of the atoms' spin on one W, it has 4 C at 1.98 to 2.01 Å, where Si had 4 C at 1.88 Å. At a charge of 0, with two unpaired electrons and 85% of the atoms' spin on one W, it has 4 C at 2.02 to 2.07 Å, where Si had 4 C at 1.88 Å. At a charge of −1, with three unpaired electrons and 83% of the atoms' spin on one W, it has 4 C at 2.05 to 2.08 Å, where Si had 4 C at 1.88 Å.", "The defect's own relaxation in HSE06 gained 0.01 eV at +2, 0.00 eV at +1, 0.01 eV at 0, 0.01 eV at −1, 0.01 eV at −2, 0.01 eV at −3 and 0.01 eV at −4.", "At a charge of 0 the defect can capture a hole from the valence-band top, which frees 1.66 eV. The atoms then move, by 0.9 amu^½ Å in mass-weighted distance, and give 0.35 eV to phonons, so the emission peaks at 1.31 eV. Of that relaxation, 0.10 eV is the correction for the cell's size, mostly for the ions' polarisation beyond it. The motion and its forces are only those within the cell. By the forces that set off that motion, the phonons' mean energy is 91 meV, and so the Huang–Rhys factor is 3.8. That makes the band 0.42 eV wide at half its height in the cold, and 0.43 eV at 300 K. The two states' parabolas cross 1.2 eV up, which is the classical barrier to capture without light. Any error in HSE06's gap passes into these energies. Stiff modes rule the phonons' mean energy, so the Huang–Rhys factor is a lower bound. This isn't the light of a transition within W's own d or f shells, which wasn't calculated. In our one test, HSE06 put the emission of C in GaN 0.6 eV too low.", "The levels on the other site are only for information, and are from r²SCAN's energies in the first supercell, counted from HSE06's valence-band top. On Si2 it costs 0.05 eV more in mid-gap, and has (+2/+1) at 1.21 eV; (+1/0) at 1.78 eV.", "The level (0/−1) lies so near the conduction-band bottom that the charge −1 may not be stable. HSE06 often makes so wide a gap too narrow, by a few tenths of an eV or, in the widest, by over 2 eV, so levels may lie further from one edge or both than is given, and one just inside the true gap may be missed.", "The functionals r²SCAN and HSE06 agree that this defect can turn positive (a donor level), but not on whether it can also turn negative (an acceptor level): in r²SCAN it is stable at a charge of +2, +1 and 0; in HSE06 at +2, +1, 0 and −1. A level counts here however deep it is, and needn't dope the crystal. Of the levels that can be compared, (+2/+1) differs most: r²SCAN and HSE06 put it 39% and 32% of the way up their gaps, and differ by 7% of the gap. These results aren't independent: the hybrid starts from r²SCAN's structures and spins and tries no other charge, and r²SCAN takes HSE06's band edges. The defect wasn't calculated in DD-RSH-CAM.", "Across a series of dopants on Si's site in this crystal, r²SCAN, HSE06 and DD-RSH-CAM agree on the trend of the levels that all three give as values. Among 8 dopants, 39 pairs of those levels have the same charges and lie at least 5% of the gap apart in some functional, and all three put 39 of these pairs in the same order. That leaves out any level that one of them doesn't settle, on which they may agree less. On whether a dopant can turn positive, negative, both or neither anywhere in the gap, they agree for 6 of the 8 whose stable charges all three give."]}, "run_times": {"this_property": ["Our DFT code, r²SCAN single point (8 atoms, 192 k-points): 10 s on 4 vCPUs (Intel Xeon).", "Our DFT code, HSE06 single point with band energies (8 atoms, 192 k-points, bands at 2 k-points): 10 s on 16 vCPUs (Intel Xeon).", "Our DFT code, r²SCAN single point with band energies (8 atoms, 300 k-points, bands at 4 k-points): 7 s on 4 vCPUs (Intel Xeon).", "Our DFT code, r²SCAN DFPT Γ-point phonons, permittivity and Born charges with their ground state (8 atoms, 192 k-points, further k-points of its own for the field's response): 13 s on 16 vCPUs (Intel Xeon).", "pydefect, finite-size charge corrections, 81 runs: 2 to 3 s each on 4 vCPUs, summing to 3.0 min.", "Its runs, timed or not, include those on the perfect crystal, and the semilocal search for the defect's structures."]}}